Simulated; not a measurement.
{"material": "amorphous SiO₂/largely crystalline HfO₂ with an oxide layer of 75% Dy and 25% Lu", "family": "dipole layers between amorphous silica and largely crystalline hafnia", "design": {"dopant": "Dy", "codopant": "Lu", "share": 25}, "added_cations_1e14_per_cm2": {"Dy": 5.44, "Lu": 1.81}, "method": "Learned potentials made this structure. NEP89 quenched the two films, and PET-MAD relaxed them, and then, with every mass set to 25 u, melted the middle of the stack at 5000 K, held it at 3200 K for 4.5 ps, cooled it to 1400 K in 9 ps and then to 100 K, and relaxed it. r²SCAN in our DFT code at 500 eV (PAW, Γ point, dipole correction) then relaxed it for up to 12 steps, towards 0.12 eV/Å. Atoms tagged 0 stayed where the potentials put them, and those tagged 2 moved as one body. The undoped stacks' and crystalline oxides' values were calculated beforehand in our DFT code, with the same PAW files. A threshold shift is the vacuum step of a blank, which is the same stack with a layer of HfO₂, less this stack's. The learned potential is poor for open 4f shells, so it melted Y in place of Dy, and only the DFT relaxation tells the two apart. There Dy is trivalent, with its 4f electrons held in the core, so their levels are left out of the gap.", "check_against_measurements": "This method missed its check: for six elements, differences between mean shifts were 0.32 V off, where 0.25 was allowed and predicting no change gives 0.44. That supports a large change's direction, and not its size. The other quantities are unchecked. Measured with Dy alone, in other stacks: about −0.25 V from a 1 nm cap, of which an unknown share reached the interface (Van Elshocht et al., Journal of Vacuum Science and Technology B 27, 209, 2009). No measured shift was compared for Lu.", "limits": "There is no silicon channel, gate metal or fixed charge, and the layer was put at the interface by hand. The potentials have no explicit long-range electrostatics. PET-MAD's energies favour large dipoles more than r²SCAN's do, so it probably exaggerates differences between layers. The slab's free faces can set its gap. The melt's height is fixed by an assumed volume for each oxide, which the added thickness mostly repeats.", "note": "This is one small glass. Its step scatters from glass to glass by 0.6 to 1.2 V, depending on the layer, so only the mean of many is a prediction. A state's shares are as our DFT code divides it among the atoms, and another division would give other shares.", "caution": "Some of these results are doubtful; see the notes after them.", "zero_of_the_shifts": "The blank only adds HfO₂ to HfO₂, which should shift nothing, yet its vacuum step lies 0.26 ± 0.05 V from that of the stack with no layer, for an unknown cause. So the zero of these shifts is unsure by about that much, and those from the blank were mostly more negative than the measured ones.", "threshold_shift_of_all_cells_V": {"mean": -0.38, "standard_error": 0.07, "cells": 128, "mean_from_the_stack_with_no_layer": -0.116}, "r2SCAN": {"vacuum_step_hafnia_less_silica_eV": -0.773, "slab_gap_eV": 3.822, "highest_filled_state_shares": {"O": 0.95, "Si": 0.0, "Hf": 0.05, "Dy": 0.0, "Lu": 0.0}, "lowest_empty_state_shares": {"O": 0.61, "Si": 0.04, "Hf": 0.16, "Dy": 0.16, "Lu": 0.04}, "threshold_shift_V": -0.243, "largest_force_left_eV_per_angstrom": 0.086, "dopants": {"Dy": {"effective_coordination_number": 5.13, "oxygen_bond_angstrom": 2.251, "share_of_its_oxygens_on_Si": 0.55, "share_of_its_oxygens_on_Hf": 0.41}, "Lu": {"effective_coordination_number": 5.17, "oxygen_bond_angstrom": 2.231, "share_of_its_oxygens_on_Si": 0.8, "share_of_its_oxygens_on_Hf": 0.1}}, "Si_O_Si_bridges": 39, "oxygens_on_one_Si": 18, "O_O_bonds": 0}, "structure_from_the_learned_potentials": {"cell_angstrom": [10.5, 10.5, 29.0], "elements": "O Si O O O Si Si Si Si O O Si O O O O Si O O O O O O Si O Si O O O O O Si O O O O Si O O Si O O Si O Si Si O O O Si Si Si Si O Si Si O Si O O O Si Si O O O O O O O O O O Hf O O O Hf Hf Hf O O O Hf O O O O Hf Hf Hf Hf O Hf Hf O O O O O Hf Hf O O O Hf Hf Hf O O O O O O O Hf O O O O O O O Hf O O Hf Hf Hf O O Hf O O O O Hf O O O O O O Hf Dy O O Dy Lu O Dy O O O O Dy O Lu O Dy Dy O O O", "tags": "10011101111111000001100011010111011110101011100001010001110100000111000122221112212121111111212211222121222122221112111221121212211122112211221211111111111111111111", "positions_angstrom": [[4.895, 10.144, 12.103], [4.524, 10.298, 5.797], [1.972, 4.996, 6.343], [3.198, 0.1, 9.618], [3.075, 3.256, 10.848], [1.771, 10.406, 10.407], [3.104, 3.962, 6.914], [1.306, 6.368, 11.726], [5.82, 9.199, 11.155], [1.157, 9.045, 9.754], [7.961, 6.799, 12.536], [2.73, 7.472, 14.223], [0.718, 1.104, 10.388], [7.279, 3.035, 10.412], [4.598, 0.019, 7.435], [3.506, 0.895, 5.134], [0.924, 6.164, 6.809], [7.426, 4.479, 6.19], [9.435, 8.549, 8.507], [0.728, 5.108, 12.632], [7.32, 9.666, 11.604], [1.912, 10.171, 6.739], [0.801, 6.593, 8.378], [9.848, 1.529, 6.142], [2.548, 5.859, 10.781], [6.61, 6.328, 11.799], [3.828, 8.836, 5.573], [6.571, 2.364, 12.998], [4.62, 3.964, 6.246], [3.249, 5.898, 14.148], [5.644, 5.376, 12.715], [0.218, 7.792, 9.333], [3.237, 8.404, 8.092], [3.944, 3.564, 13.762], [8.813, 3.867, 12.319], [5.403, 5.258, 15.361], [4.775, 9.855, 13.746], [7.57, 10.186, 7.391], [8.788, 1.456, 11.934], [2.565, 8.672, 6.617], [9.724, 9.585, 12.22], [9.697, 3.078, 6.548], [7.715, 2.737, 11.955], [5.699, 7.662, 11.586], [4.662, 5.008, 13.959], [2.15, 1.126, 6.017], [9.974, 0.565, 7.455], [9.91, 5.659, 6.425], [6.497, 2.114, 6.778], [2.523, 4.44, 9.845], [7.138, 0.727, 6.207], [8.744, 10.454, 11.298], [8.919, 4.444, 6.896], [8.658, 4.427, 8.515], [4.135, 9.626, 8.72], [7.297, 4.353, 9.443], [5.45, 9.285, 9.602], [10.47, 5.383, 17.109], [6.092, 4.233, 8.393], [2.275, 10.384, 11.968], [2.488, 2.455, 6.913], [8.942, 10.105, 8.273], [6.124, 3.7, 6.849], [1.508, 7.546, 6.135], [8.492, 1.073, 5.362], [7.003, 5.635, 10.391], [8.685, 0.199, 9.731], [0.1, 7.002, 10.787], [3.309, 4.565, 8.379], [6.03, 0.002, 5.261], [0.724, 1.404, 5.284], [0.963, 4.117, 9.639], [3.578, 2.698, 22.048], [5.329, 3.814, 22.329], [0.082, 5.224, 21.847], [5.322, 5.185, 23.798], [5.268, 4.035, 20.114], [8.521, 7.895, 18.359], [7.022, 5.431, 19.768], [7.081, 1.231, 23.439], [7.079, 10.475, 21.857], [0.272, 5.108, 15.515], [1.828, 10.435, 23.811], [5.14, 2.923, 18.235], [7.076, 7.948, 22.04], [5.351, 6.62, 20.015], [3.368, 7.095, 18.674], [8.426, 6.78, 19.883], [5.159, 8.213, 18.645], [7.173, 0.078, 19.777], [0.093, 10.366, 19.735], [1.907, 3.022, 18.308], [3.567, 5.225, 21.848], [1.992, 8.163, 17.741], [8.832, 3.813, 22.332], [8.825, 5.188, 23.799], [3.523, 1.758, 18.469], [5.462, 9.424, 20.169], [8.834, 10.436, 23.809], [5.329, 10.436, 23.812], [5.326, 9.066, 22.339], [3.645, 5.376, 19.771], [3.576, 10.474, 21.855], [6.995, 4.208, 17.936], [0.081, 2.698, 22.05], [3.572, 6.476, 23.433], [1.829, 3.816, 22.336], [8.605, 2.852, 18.549], [0.08, 10.476, 21.851], [0.075, 7.95, 22.043], [5.332, 2.378, 23.858], [1.821, 7.628, 23.862], [8.498, 3.973, 20.162], [10.41, 3.918, 17.899], [3.647, 4.342, 18.041], [3.58, 1.229, 23.439], [8.69, 1.754, 16.725], [1.578, 9.076, 19.628], [9.33, 10.229, 14.856], [1.832, 2.378, 23.866], [5.327, 7.626, 23.861], [9.023, 6.107, 17.296], [7.073, 9.35, 18.16], [7.074, 6.479, 23.428], [0.732, 1.23, 18.319], [7.072, 5.224, 21.843], [7.138, 5.616, 16.249], [8.827, 9.066, 22.335], [0.081, 1.227, 23.439], [2.153, 2.833, 16.296], [1.356, 0.214, 15.664], [10.129, 0.346, 16.58], [7.083, 2.699, 22.045], [8.822, 7.628, 23.86], [5.348, 2.091, 16.405], [2.058, 4.026, 20.089], [1.825, 9.066, 22.336], [3.574, 7.949, 22.049], [6.636, 6.919, 17.831], [6.659, 1.801, 18.961], [1.826, 5.186, 23.809], [8.83, 2.379, 23.866], [8.872, 9.27, 20.11], [0.075, 6.48, 23.432], [9.197, 5.383, 13.816], [2.038, 7.852, 15.617], [4.027, 8.43, 13.973], [7.068, 2.039, 15.147], [1.887, 3.95, 14.536], [1.434, 2.262, 13.203], [0.31, 3.025, 11.282], [10.16, 9.206, 17.772], [8.021, 6.994, 15.089], [1.002, 6.4, 17.806], [7.948, 4.118, 15.159], [3.395, 0.822, 16.415], [8.98, 1.228, 19.647], [3.529, 1.891, 12.36], [3.861, 0.595, 14.228], [0.808, 0.085, 13.52], [8.041, 8.752, 13.801], [3.773, 9.286, 17.458], [1.724, 7.515, 12.894], [6.261, 9.917, 14.382]]}, "structure_after_r2SCAN": {"cell_angstrom": [10.5, 10.5, 29.0], "elements": "O Si O O O Si Si Si Si O O Si O O O O Si O O O O O O Si O Si O O O O O Si O O O O Si O O Si O O Si O Si Si O O O Si Si Si Si O Si Si O Si O O O Si Si O O O O O O O O O O Hf O O O Hf Hf Hf O O O Hf O O O O Hf Hf Hf Hf O Hf Hf O O O O O Hf Hf O O O Hf Hf Hf O O O O O O O Hf O O O O O O O Hf O O Hf Hf Hf O O Hf O O O O Hf O O O O O O Hf Dy O O Dy Lu O Dy O O O O Dy O Lu O Dy Dy O O O", "tags": "10011101111111000001100011010111011110101011100001010001110100000111000122221112212121111111212211222121222122221112111221121212211122112211221211111111111111111111", "positions_angstrom": [[4.877, 10.058, 12.021], [4.524, 10.298, 5.797], [1.972, 4.996, 6.343], [3.208, 0.096, 9.627], [3.024, 3.232, 10.801], [1.776, 10.355, 10.398], [3.104, 3.962, 6.914], [1.274, 6.327, 11.665], [5.814, 9.118, 11.093], [1.173, 9.006, 9.73], [7.936, 6.736, 12.481], [2.697, 7.409, 14.125], [0.715, 1.044, 10.403], [7.315, 2.929, 10.328], [4.598, 0.019, 7.435], [3.506, 0.895, 5.134], [0.924, 6.164, 6.809], [7.426, 4.479, 6.19], [9.435, 8.549, 8.507], [0.706, 5.049, 12.541], [7.306, 9.575, 11.55], [1.912, 10.171, 6.739], [0.801, 6.593, 8.378], [9.848, 1.529, 6.142], [2.525, 5.845, 10.728], [6.592, 6.264, 11.749], [3.828, 8.836, 5.573], [6.522, 2.284, 12.874], [4.62, 3.964, 6.246], [3.225, 5.839, 14.034], [5.618, 5.301, 12.632], [0.202, 7.779, 9.324], [3.237, 8.404, 8.092], [3.924, 3.495, 13.663], [8.806, 3.783, 12.229], [5.355, 5.188, 15.264], [4.753, 9.782, 13.66], [7.57, 10.186, 7.391], [8.778, 1.349, 11.961], [2.565, 8.672, 6.617], [9.706, 9.463, 12.133], [9.697, 3.078, 6.548], [7.714, 2.644, 11.884], [5.671, 7.583, 11.509], [4.628, 4.938, 13.863], [2.15, 1.126, 6.017], [9.974, 0.565, 7.455], [9.91, 5.659, 6.425], [6.497, 2.114, 6.778], [2.5, 4.429, 9.811], [7.138, 0.727, 6.207], [8.72, 10.369, 11.267], [8.919, 4.444, 6.896], [8.658, 4.427, 8.515], [4.135, 9.626, 8.72], [7.307, 4.292, 9.425], [5.467, 9.246, 9.542], [10.442, 5.26, 16.99], [6.092, 4.233, 8.393], [2.268, 10.301, 11.954], [2.488, 2.455, 6.913], [8.942, 10.105, 8.273], [6.124, 3.7, 6.849], [1.508, 7.546, 6.135], [8.492, 1.073, 5.362], [7.018, 5.559, 10.37], [8.662, 0.205, 9.718], [0.058, 6.97, 10.754], [3.309, 4.565, 8.379], [6.03, 0.002, 5.261], [0.724, 1.404, 5.284], [0.949, 4.102, 9.563], [3.533, 2.577, 21.847], [5.283, 3.694, 22.129], [0.037, 5.104, 21.647], [5.277, 5.064, 23.598], [5.229, 3.931, 19.918], [8.494, 7.782, 18.177], [6.982, 5.335, 19.593], [7.036, 1.11, 23.238], [7.034, 10.354, 21.656], [0.244, 5.011, 15.396], [1.782, 10.314, 23.61], [5.108, 2.82, 18.056], [7.031, 7.828, 21.839], [5.307, 6.516, 19.832], [3.339, 6.978, 18.488], [8.384, 6.68, 19.704], [5.122, 8.098, 18.456], [7.135, -0.045, 19.582], [0.054, 10.236, 19.565], [1.882, 2.902, 18.15], [3.522, 5.104, 21.647], [1.949, 8.048, 17.617], [8.787, 3.692, 22.132], [8.78, 5.067, 23.599], [3.505, 1.651, 18.316], [5.429, 9.308, 19.966], [8.789, 10.315, 23.608], [5.284, 10.315, 23.612], [5.281, 8.945, 22.139], [3.604, 5.266, 19.587], [3.53, 10.353, 21.655], [6.957, 4.093, 17.761], [0.036, 2.577, 21.849], [3.527, 6.356, 23.232], [1.784, 3.695, 22.135], [8.55, 2.747, 18.376], [0.035, 10.355, 21.651], [0.03, 7.829, 21.842], [5.287, 2.257, 23.658], [1.776, 7.508, 23.662], [8.46, 3.867, 19.976], [10.389, 3.784, 17.745], [3.602, 4.231, 17.856], [3.535, 1.108, 23.238], [8.696, 1.685, 16.554], [1.533, 8.939, 19.509], [9.255, 10.192, 14.736], [1.786, 2.257, 23.665], [5.282, 7.505, 23.66], [8.987, 5.954, 17.171], [7.044, 9.24, 17.955], [7.029, 6.358, 23.228], [0.759, 1.085, 18.155], [7.026, 5.103, 21.643], [7.11, 5.494, 16.116], [8.782, 8.945, 22.135], [0.036, 1.106, 23.239], [2.118, 2.706, 16.138], [1.31, 0.131, 15.472], [10.12, 0.256, 16.445], [7.038, 2.578, 21.844], [8.777, 7.507, 23.659], [5.326, 1.976, 16.243], [2.017, 3.913, 19.907], [1.78, 8.945, 22.135], [3.529, 7.828, 21.848], [6.606, 6.801, 17.668], [6.622, 1.688, 18.79], [1.78, 5.065, 23.609], [8.785, 2.258, 23.665], [8.824, 9.155, 19.914], [0.03, 6.359, 23.232], [9.178, 5.312, 13.726], [1.977, 7.754, 15.506], [4.004, 8.363, 13.905], [7.057, 1.895, 15.011], [1.867, 3.887, 14.425], [1.404, 2.239, 13.09], [0.3, 3.005, 11.206], [10.143, 9.083, 17.594], [8.025, 6.908, 15.014], [0.967, 6.277, 17.689], [7.909, 4.011, 14.997], [3.345, 0.71, 16.287], [8.956, 1.093, 19.406], [3.526, 1.823, 12.276], [3.879, 0.546, 14.13], [0.685, 0.135, 13.369], [8.016, 8.668, 13.749], [3.71, 9.185, 17.306], [1.696, 7.467, 12.809], [6.237, 9.82, 14.297]]}, "notes_on_the_results": {"known_limit": "Where our DFT code holds a lanthanide's 4f shell in the core, it uses pslibrary's PAW files with an added f projector. That projector was set by agreement with VASP, so a repeat in VASP isn't wholly independent. "}, "run_times": ["melt and quench of 2 cells with the learned potential PET-MAD, 64 runs (164 atoms): 1,991 to 6,834 s each on 4 vCPUs (AMD EPYC, Intel Xeon).", "r²SCAN relaxation in our DFT code, 128 runs (164 atoms): 151 to 884 s each on 16 vCPUs (AMD EPYC, Intel Xeon).", "HSE06 single point in our DFT code, 4 runs (164 atoms): 485 to 964 s each on 16 vCPUs (AMD EPYC, Intel Xeon)."]}